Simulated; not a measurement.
{"formula": "RbTl2MoBr8", "space_group": "P2/m", "property": "Bader charges", "method": {"name": "r²SCAN+U+rVV10 (U = 2.7 eV on Mo), with Bader's analysis of the density", "program": "our DFT code", "known_error": "In our tests on over 100 crystals, our DFT code's and VASP's mean charges of an element differed by 0.01 e in the median, and by about 0.3 e at most, in perchlorates, where our DFT code's match a calculation with all the electrons."}, "notes": ["Sites are numbered by element in the order of the structure's list, and are given only where an element's atoms differ by 0.05 e or more.", "A Bader charge is not an oxidation state: in a salt it's usually smaller, and in an alloy it also counts how the atoms share the space.", "Our own script averages the atoms' charges, and gives any maximum of the density on a bond between two like atoms of a non-metal or metalloid to those atoms.", "The values leave out spin–orbit coupling.", "The remaining notes are on the crystal's structure and ground state.", "r²SCAN+U+rVV10 can choose the wrong magnetic order, or give one to a crystal that really has none."], "caution": "The crystal's structure or ground state is in some doubt; see the notes after the results.", "values": {"mean_charges_e": {"Rb": 0.85, "Tl": 0.85, "Mo": 1.56, "Br": -0.51}, "charges_of_unlike_sites_e": {"Br1": -0.53, "Br2": -0.48, "Br3": -0.52}, "mean_basin_volumes_Å3": {"Rb": 28.4, "Tl": 26.2, "Mo": 14.9, "Br": 36.8}}, "structure": {"cell": {"a": 6.363, "b": 9.264, "c": 7.188, "beta": 111.86}, "sites": [["Rb", "1a", 0, 0, 0], ["Tl", "2k", 0, 0.2481, 0.5], ["Mo", "1b", 0, 0.5, 0], ["Br", "2m", 0.2966, 0, 0.6901], ["Br", "2n", 0.2437, 0.5, 0.7814], ["Br", "4o", 0.2584, 0.3032, 0.2341]], "relaxed_in": "r²SCAN+U+rVV10 (U = 2.7 eV on Mo)", "starting_structure": "a calculated one from the Alexandria database"}, "ground_state": {"method": "r²SCAN+U+rVV10", "program": "our DFT code", "energy_above_hull_meV_per_atom": 72, "magnetic_order": "antiferromagnetic", "kind_of_order_is_decided_in_this_method": false}, "notes_on_the_results": {"notes": ["The remaining notes are on the crystal's structure and ground state.", "The gap in r²SCAN+U+rVV10 may be too narrow, but a U on Mo or W can also open a gap in a crystal that is really a metal."]}, "run_times": {"this_property": ["Our DFT code, r²SCAN+U+rVV10 single point with Bader charges (24 atoms, 60 k-points, spin-polarised): 87 s on 16 vCPUs (Intel Xeon)."]}}